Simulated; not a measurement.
{"formula": "MnIr", "space_group": "P4/mmm", "property": "surface energy and work function", "of": {"face": "(0 0 1)", "terminations": ["Mn, with Ir at 1.81 Å beneath it as cut", "Ir, with Mn at 1.81 Å beneath it as cut"]}, "method": {"name": "r²SCAN on a slab", "program": "dft", "known_error": "In our r²SCAN tests on four faces of Fe and Ni, work functions were 0.25 to 1.0 eV too low, and Fe's mean surface energy matched measurement; other magnets' are untested."}, "notes": ["The slab was started in the crystal's magnetic order, and no other was tried at the face.", "The surface stress is rough: in our test on one face of a metal, it went from 0.8 to 1.9 N/m with the mesh and the thickness.", "The moments are sizes, for each element's outermost atoms, however deep those lie. Each is within a sphere whose radius is about 0.4 of its atom's shortest bond, so a change in that bond at the face changes the value by that alone.", "The cut breaks 53.3 Mn–Ir (2.65 Å) bonds per nm², for the two new faces together.", "The slab's two sides differ, so its energy and stress are their means, and any pair of numbers is in the order of the terminations.", "The slab is bare and stoichiometric. A learned potential (PET-OMat) chose its cut and starting positions, from which r²SCAN relaxed it, with its middle held. A reconstruction may have been missed, and no other thickness was tried.", "The values leave out spin–orbit coupling.", "The remaining notes are on the crystal's structure and ground state.", "r²SCAN can give a metal moments that are too large, or that the real one lacks, and can choose the wrong order.", "r²SCAN's large moments on Mn made several metals' volumes over 5% too large in our tests."], "values": {"mean_surface_energy_J_per_m2": 2.76, "work_function_eV": [4.05, 5.2], "mean_tensile_surface_stress_averaged_over_directions_N_per_m": 0.9, "outer_atoms_move_out_from_slab_middle_A": [{"Mn": -0.07}, {"Ir": -0.08}], "moment_within_spheres_of_topmost_atoms_μB": [{"Mn": 3.9}, {"Mn": 3.28}], "their_moment_within_spheres_in_the_crystal_μB": [{"Mn": 3.42}, {"Mn": 3.42}]}, "structure": {"cell": {"a": 2.739, "c": 3.613}, "sites": [["Mn", "1a", 0, 0, 0], ["Ir", "1d", 0.5, 0.5, 0.5]], "relaxed_in": "r²SCAN", "starting_structure": "a measured one from the Crystallography Open Database", "slab": {"atoms": 12, "thickness_A": 10.8, "surface_cell": {"a": 3.87, "b": 3.87, "gamma": 90.0}}}, "ground_state": {"method": "r²SCAN", "program": "dft", "energy_above_hull_meV_per_atom": 0, "magnetic_order": "antiferromagnetic"}, "notes_on_the_results": {"notes": ["Another cut of this face gives 2.96 J/m²."]}, "run_times": {"this_property": ["The learned potential PET-OMat, first guess at the structure, which DFT may not use (4 atoms): 22 s on 4 vCPUs (Intel Xeon).", "The learned potential PET-OMat, screening and relaxations of candidate slabs, 3 runs (at most 96 atoms): from 29 s (1 face) to 87 s (12 faces) on 16 vCPUs, summing to 2.4 min.", "r²SCAN relaxation in a fixed cell, 5 runs (spin-polarised, cell with vacuum): from 92 s (20 atoms, 49 k-points, 5 steps) to 3.6 min (32 atoms, 35 k-points, 5 steps) on 16 vCPUs, summing to 13 min.", "r²SCAN single point, 7 runs (spin-polarised): from 13 s (8 atoms, 1,800 k-points) to 2.1 min (32 atoms, 80 k-points, cell with vacuum) on 16 vCPUs (AMD EPYC), summing to 8.0 min.", "r²SCAN single point, 3 runs (4 atoms, spin-polarised): from 29 s (3,528 k-points) to 80 s (3,630 k-points) on 4 vCPUs (AMD EPYC), summing to 3.1 min.", "Together these used 6.4 vCPU-hours.", "These runs were for 5 cuts of its faces together."]}}